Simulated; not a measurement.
{"material": "amorphous SiO₂/largely crystalline HfO₂ with an oxide layer of 75% Lu and 25% Nb", "family": "dipole layers between amorphous silica and largely crystalline hafnia", "design": {"dopant": "Lu", "codopant": "Nb", "share": 25}, "added_cations_1e14_per_cm2": {"Lu": 5.44, "Nb": 1.81}, "method": "Learned potentials made this structure. NEP89 quenched the two films, and PET-MAD relaxed them, and then, with every mass set to 25 u, melted the middle of the stack at 5000 K, held it at 3200 K for 4.5 ps, cooled it to 1400 K in 9 ps and then to 100 K, and relaxed it. r²SCAN at 500 eV (PAW, Γ point, dipole correction) then relaxed it for up to 12 steps, towards 0.12 eV/Å. Atoms tagged 0 stayed where the potentials put them, and those tagged 2 moved as one body. The undoped stacks' and crystalline oxides' values were calculated beforehand in the DFT code, with the same PAW files. A threshold shift is the vacuum step of a blank, which is the same stack with a layer of HfO₂, less this stack's.", "check_against_measurements": "This method missed its check: for six elements, differences between mean shifts were 0.32 V off, where 0.25 was allowed and predicting no change gives 0.44. That supports a large change's direction, and not its size. The other quantities are unchecked. No measured shift was compared for Lu. No measured shift was compared for Nb.", "limits": "There is no silicon channel, gate metal or fixed charge, and the layer was put at the interface by hand. The potentials have no explicit long-range electrostatics. PET-MAD's energies favour large dipoles more than r²SCAN's do, so it probably exaggerates differences between layers. The slab's free faces can set its gap. The melt's height is fixed by an assumed volume for each oxide, which the added thickness mostly repeats.", "note": "This is one small glass. Its step scatters from glass to glass by 0.6 to 1.2 V, depending on the layer, so only the mean of many is a prediction. A state's shares are as the DFT code divides it among the atoms, and another division would give other shares.", "zero_of_the_shifts": "The blank only adds HfO₂ to HfO₂, which should shift nothing, yet its vacuum step lies 0.26 ± 0.05 V from that of the stack with no layer, for an unknown cause. So the zero of these shifts is unsure by about that much, and those from the blank were mostly more negative than the measured ones. This layer's mean shift is negative from the blank and positive from the stack with no layer, so the calculation doesn't show which way it moves a threshold.", "threshold_shift_of_all_cells_V": {"mean": -0.088, "standard_error": 0.078, "cells": 126, "mean_from_the_stack_with_no_layer": 0.186}, "r2SCAN": {"vacuum_step_hafnia_less_silica_eV": -2.864, "slab_gap_eV": 3.264, "highest_filled_state_shares": {"O": 0.84, "Si": 0.02, "Hf": 0.0, "Lu": 0.14, "Nb": 0.0}, "lowest_empty_state_shares": {"O": 0.39, "Si": 0.0, "Hf": 0.61, "Lu": 0.0, "Nb": 0.0}, "threshold_shift_V": 1.023, "largest_force_left_eV_per_angstrom": 0.111, "dopants": {"Lu": {"effective_coordination_number": 4.33, "oxygen_bond_angstrom": 2.154, "share_of_its_oxygens_on_Si": 0.55, "share_of_its_oxygens_on_Hf": 0.32}, "Nb": {"effective_coordination_number": 3.99, "oxygen_bond_angstrom": 1.861, "share_of_its_oxygens_on_Si": 0.38, "share_of_its_oxygens_on_Hf": 0.38}}, "Si_O_Si_bridges": 41, "oxygens_on_one_Si": 14, "O_O_bonds": 0}, "structure_from_the_learned_potentials": {"cell_angstrom": [10.5, 10.5, 30.0], "elements": "O Si O Si O O Si Si O Si O Si O O O O Si O O O O Si Si O O O Si O O O O O Si O O O O Si O O O O Si O O Si Si Si O O O Si O O Si O O O O O O Si Si O O O O O Si Si Si Si O Hf O O Hf O O O Hf Hf O O O Hf O Hf O Hf O O Hf O O O O Hf O O O O O Hf Hf O O Hf Hf O O Hf Hf O Hf O O Hf O O O O O O O O Hf O Hf O Hf O O O O O O Hf O O O Hf Hf Hf Lu Lu O O O O O O O Lu O O O Nb Lu O O Nb O Lu Lu O", "tags": "0011100001111100010101111001100101010111011010111111001101100000000000111122222221121211112122221211111121212222222221211112222111221212111121111111111111111111111111", "positions_angstrom": [[10.264, 2.8, 5.729], [2.263, 7.018, 7.274], [4.83, 3.979, 11.068], [7.744, 2.14, 16.897], [3.393, 8.712, 10.787], [3.798, 2.827, 8.519], [10.419, 5.594, 7.769], [8.931, 3.667, 6.238], [3.517, 6.931, 6.271], [4.237, 9.322, 12.037], [7.374, 0.859, 10.405], [3.945, 2.767, 10.16], [6.844, 5.59, 12.52], [4.844, 1.451, 10.347], [2.628, 7.058, 8.854], [5.298, 7.05, 8.095], [6.586, 6.3, 8.687], [8.307, 1.93, 18.477], [7.691, 7.498, 8.752], [8.75, 6.895, 11.039], [1.378, 5.684, 7.091], [10.385, 0.555, 12.74], [2.637, 0.891, 13.781], [9.343, 2.477, 10.245], [0.391, 0.146, 11.256], [4.754, 1.205, 6.577], [3.985, 2.627, 6.914], [5.647, 9.695, 11.281], [10.01, 9.87, 13.741], [5.816, 10.239, 8.548], [1.142, 0.468, 6.36], [8.404, 1.23, 15.779], [9.658, 3.0, 8.8], [3.504, 0.183, 12.598], [2.437, 2.69, 6.366], [1.318, 4.736, 14.054], [10.167, 6.987, 8.546], [6.348, 4.539, 11.302], [2.598, 2.919, 10.964], [1.143, 1.393, 13.322], [7.506, 3.908, 5.452], [0.943, 8.102, 10.665], [5.902, 0.267, 10.098], [3.308, 9.922, 7.67], [8.949, 1.389, 12.548], [5.055, 7.336, 6.507], [0.348, 9.516, 10.139], [9.045, 7.587, 9.597], [6.512, 5.57, 10.094], [7.284, 3.261, 11.543], [9.3, 9.157, 9.822], [0.15, 5.83, 14.306], [1.452, 8.335, 6.766], [1.031, 9.946, 8.766], [2.431, 7.463, 10.423], [9.486, 5.73, 13.17], [5.306, 8.948, 6.284], [2.637, 6.197, 11.343], [4.448, 8.238, 13.184], [5.923, 6.235, 5.642], [10.247, 4.506, 8.952], [1.723, 9.815, 7.344], [6.281, 4.722, 6.213], [6.855, 5.044, 7.702], [4.933, 3.802, 6.285], [8.547, 2.899, 7.621], [9.44, 5.187, 6.548], [0.447, 2.175, 8.214], [0.943, 2.064, 6.645], [4.836, 10.209, 7.242], [8.275, 6.612, 12.562], [8.198, 1.961, 11.226], [2.598, 8.016, 18.804], [0.808, 9.168, 18.801], [0.621, 6.355, 24.485], [0.616, 8.797, 24.546], [9.37, 2.409, 24.124], [2.367, 6.404, 22.526], [4.116, 6.354, 24.483], [2.368, 1.157, 22.542], [2.367, 7.65, 24.115], [4.173, 4.231, 18.984], [5.616, 2.855, 19.421], [9.367, 9.129, 22.733], [7.372, 9.349, 16.88], [5.87, 2.409, 24.124], [4.115, 0.322, 20.802], [6.07, 1.232, 20.477], [1.331, 3.611, 17.098], [2.344, 6.716, 20.425], [5.864, 6.408, 22.525], [5.949, 10.421, 18.943], [0.62, 4.992, 23.008], [2.368, 3.875, 22.727], [7.618, 8.797, 24.548], [0.618, 3.554, 24.542], [8.747, 7.338, 18.437], [9.368, 7.653, 24.116], [7.636, 10.39, 20.832], [4.146, 7.902, 20.767], [3.222, 7.28, 15.782], [7.675, 3.79, 17.052], [2.766, 2.922, 19.551], [9.329, 6.437, 20.301], [4.118, 10.244, 23.024], [9.438, 10.038, 18.924], [9.37, 6.405, 22.529], [0.895, 4.03, 18.881], [7.619, 10.245, 23.026], [5.869, 3.88, 22.729], [7.619, 1.112, 24.501], [2.368, 2.407, 24.124], [0.618, 10.244, 23.025], [9.372, 3.875, 22.725], [7.621, 4.991, 23.005], [0.621, 1.11, 24.501], [4.116, 8.795, 24.544], [9.296, 1.12, 20.3], [4.119, 1.109, 24.5], [7.758, 2.473, 20.799], [4.179, 5.296, 20.808], [9.378, 4.826, 18.904], [6.119, 1.719, 16.896], [5.869, 9.133, 22.737], [7.622, 3.554, 24.539], [5.868, 1.161, 22.542], [5.867, 7.651, 24.115], [2.33, 0.034, 18.907], [7.646, 9.008, 19.0], [4.158, 4.687, 17.071], [4.118, 4.991, 23.007], [2.367, 9.13, 22.733], [7.612, 5.208, 20.856], [9.369, 1.156, 22.543], [0.477, 7.737, 20.194], [7.616, 6.357, 24.479], [7.638, 7.751, 20.637], [2.142, 1.286, 20.455], [0.635, 5.293, 20.85], [5.723, 7.918, 18.796], [4.117, 3.552, 24.54], [7.519, 3.817, 19.269], [4.125, 9.318, 19.231], [5.881, 6.682, 20.467], [8.186, 9.78, 14.699], [5.474, 6.634, 13.943], [0.874, 7.336, 14.192], [6.416, 6.592, 15.911], [2.4, 5.426, 18.921], [0.763, 8.742, 16.844], [9.943, 5.799, 15.742], [0.356, 2.368, 19.981], [6.053, 10.234, 14.738], [8.261, 5.888, 16.847], [3.272, 2.164, 14.507], [4.139, 5.011, 13.965], [2.415, 10.106, 14.824], [1.853, 8.411, 15.356], [2.81, 3.948, 15.517], [4.331, 9.4, 17.117], [6.033, 5.376, 18.838], [5.817, 10.387, 16.513], [7.735, 7.781, 13.527], [2.79, 4.494, 12.393], [4.792, 6.765, 17.136], [0.578, 10.483, 20.884]]}, "structure_after_r2SCAN": {"cell_angstrom": [10.5, 10.5, 30.0], "elements": "O Si O Si O O Si Si O Si O Si O O O O Si O O O O Si Si O O O Si O O O O O Si O O O O Si O O O O Si O O Si Si Si O O O Si O O Si O O O O O O Si Si O O O O O Si Si Si Si O Hf O O Hf O O O Hf Hf O O O Hf O Hf O Hf O O Hf O O O O Hf O O O O O Hf Hf O O Hf Hf O O Hf Hf O Hf O O Hf O O O O O O O O Hf O Hf O Hf O O O O O O Hf O O O Hf Hf Hf Lu Lu O O O O O O O Lu O O O Nb Lu O O Nb O Lu Lu O", "tags": "0011100001111100010101111001100101010111011010111111001101100000000000111122222221121211112122221211111121212222222221211112222111221212111121111111111111111111111111", "positions_angstrom": [[10.264, 2.8, 5.729], [2.263, 7.018, 7.274], [4.743, 3.918, 10.984], [7.711, 1.597, 16.859], [3.448, 8.624, 10.744], [3.798, 2.827, 8.519], [10.419, 5.594, 7.769], [8.931, 3.667, 6.238], [3.517, 6.931, 6.271], [4.283, 9.161, 12.017], [7.396, 0.777, 10.423], [3.912, 2.664, 10.133], [6.737, 5.438, 12.472], [4.836, 1.376, 10.366], [2.628, 7.058, 8.854], [5.298, 7.05, 8.095], [6.586, 6.3, 8.687], [8.259, 1.343, 18.441], [7.691, 7.498, 8.752], [8.726, 6.802, 11.031], [1.378, 5.684, 7.091], [10.347, 0.467, 12.708], [2.595, 0.525, 13.862], [9.322, 2.484, 10.239], [0.392, 0.18, 11.213], [4.754, 1.205, 6.577], [3.985, 2.627, 6.914], [5.678, 9.616, 11.288], [9.907, 9.68, 13.544], [5.816, 10.239, 8.548], [1.142, 0.468, 6.36], [8.434, 0.76, 15.738], [9.658, 3.0, 8.8], [3.518, -0.033, 12.656], [2.437, 2.69, 6.366], [1.168, 4.368, 13.985], [10.167, 6.987, 8.546], [6.267, 4.432, 11.211], [2.54, 2.75, 10.907], [1.144, 1.152, 13.428], [7.506, 3.908, 5.452], [0.964, 8.118, 10.694], [5.913, 0.209, 10.111], [3.308, 9.922, 7.67], [8.993, 1.416, 12.539], [5.055, 7.336, 6.507], [0.349, 9.511, 10.135], [9.041, 7.556, 9.608], [6.473, 5.531, 10.075], [7.2, 3.164, 11.475], [9.302, 9.116, 9.87], [-0.042, 5.414, 14.216], [1.452, 8.335, 6.766], [1.031, 9.946, 8.766], [2.417, 7.433, 10.411], [9.364, 5.336, 13.015], [5.306, 8.948, 6.284], [2.56, 6.152, 11.333], [4.468, 7.995, 13.094], [5.923, 6.235, 5.642], [10.247, 4.506, 8.952], [1.723, 9.815, 7.344], [6.281, 4.722, 6.213], [6.855, 5.044, 7.702], [4.933, 3.802, 6.285], [8.547, 2.899, 7.621], [9.44, 5.187, 6.548], [0.447, 2.175, 8.214], [0.943, 2.064, 6.645], [4.836, 10.209, 7.242], [8.216, 6.362, 12.501], [8.2, 1.914, 11.214], [2.588, 7.41, 18.734], [0.792, 8.578, 18.738], [0.602, 5.754, 24.416], [0.597, 8.196, 24.478], [9.351, 1.808, 24.055], [2.348, 5.803, 22.457], [4.097, 5.753, 24.414], [2.349, 0.556, 22.473], [2.348, 7.049, 24.046], [4.148, 3.64, 18.892], [5.578, 2.276, 19.402], [9.348, 8.528, 22.664], [7.378, 8.801, 16.864], [5.85, 1.808, 24.055], [4.095, -0.27, 20.749], [6.054, 0.644, 20.407], [1.232, 3.156, 17.006], [2.315, 6.117, 20.361], [5.845, 5.807, 22.457], [5.914, 9.836, 18.878], [0.601, 4.39, 22.939], [2.348, 3.274, 22.658], [7.599, 8.196, 24.479], [0.599, 2.952, 24.474], [8.687, 6.726, 18.388], [9.348, 7.052, 24.048], [7.612, 9.788, 20.766], [4.119, 7.309, 20.716], [3.166, 6.775, 15.577], [7.618, 3.24, 17.043], [2.74, 2.323, 19.443], [9.302, 5.837, 20.235], [4.099, 9.642, 22.955], [9.421, 9.435, 18.877], [9.351, 5.804, 22.46], [0.86, 3.447, 18.809], [7.6, 9.644, 22.958], [5.85, 3.278, 22.66], [7.6, 0.51, 24.432], [2.349, 1.806, 24.056], [0.599, 9.642, 22.956], [9.352, 3.274, 22.656], [7.602, 4.39, 22.937], [0.602, 0.509, 24.432], [4.097, 8.194, 24.476], [9.274, 0.525, 20.227], [4.1, 0.508, 24.431], [7.739, 1.871, 20.754], [4.158, 4.686, 20.737], [9.35, 4.219, 18.9], [6.107, 1.144, 16.878], [5.85, 8.532, 22.668], [7.602, 2.953, 24.47], [5.849, 0.56, 22.473], [5.848, 7.05, 24.046], [2.312, -0.566, 18.852], [7.623, 8.413, 18.946], [4.069, 4.176, 17.001], [4.098, 4.39, 22.939], [2.348, 8.528, 22.665], [7.573, 4.612, 20.809], [9.35, 0.555, 22.474], [0.45, 7.126, 20.108], [7.597, 5.755, 24.41], [7.616, 7.151, 20.596], [2.121, 0.699, 20.374], [0.623, 4.697, 20.804], [5.697, 7.331, 18.753], [4.098, 2.951, 24.472], [7.487, 3.233, 19.23], [4.1, 8.733, 19.188], [5.864, 6.081, 20.399], [8.23, 9.321, 14.664], [5.269, 6.286, 13.903], [0.652, 6.945, 14.148], [6.217, 6.103, 15.856], [2.377, 4.84, 18.87], [0.744, 8.201, 16.784], [9.698, 5.348, 15.621], [0.341, 1.74, 19.868], [6.07, 9.706, 14.737], [8.041, 5.37, 16.768], [3.272, 1.629, 14.786], [3.969, 4.633, 13.856], [2.281, 9.63, 14.731], [1.776, 7.934, 15.249], [2.718, 3.524, 15.412], [4.298, 8.789, 17.072], [6.013, 4.785, 18.77], [5.797, 9.81, 16.496], [7.778, 7.458, 13.582], [2.599, 4.364, 12.248], [4.6, 6.282, 17.093], [0.567, 9.884, 20.826]]}, "run_times": ["melt and quench of 2 cells with the learned potential PET-MAD, 64 runs (166 atoms): 3,004 to 6,030 s each on 4 vCPUs (AMD EPYC).", "r²SCAN relaxation, 127 runs (166 atoms): 113 to 1,209 s each on 16 vCPUs (AMD EPYC, Intel Xeon).", "HSE06 single point, 4 runs (166 atoms): 428 to 587 s each on 16 vCPUs (AMD EPYC)."]}